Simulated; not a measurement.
{"series": "Loss of X from InClX2 as a radical, in the gas", "what_changes": "the ligand X", "about": "These values are gathered from the members' own records, and the series may have further members that aren't given here. A pair of members is compared in the methods that have both. The methods disagree on it if two put it in opposite orders, each by more than any stated margin, and it's otherwise too close to tell if one is within that margin. Signs are counted likewise. A percentage is null where the mean size is within the margin. Agreement between methods doesn't show that they're right.", "quantities": [{"quantity": "the reaction's enthalpy at 298 K, in kJ/mol", "methods_and_checks": ["Single points, in Gaussian bases, on PBE0-D3(BJ) structures, with shared vibrational and spin–orbit terms. CCSD(T) is in a triple-zeta basis, with MP2's correction to quadruple zeta. A member may never have been made. The check that follows covers only the members that are marked as within it. On 36 measured main-group bond enthalpies (nearly all to H, halogens or alkyls, and none of them to Ga or In), ωB97M-V is off by a mean of 10 kJ/mol (3.1%), and passes the marks that were set beforehand."], "members": [{"member": "InH2Cl (X = H)", "ωB97M-V": 293.4, "PBE0-D3(BJ)": 276.7, "r²SCAN-D4": 277.0, "ωB97M(2)": 290.9, "CCSD(T)": 290.8}, {"member": "InMe2Cl (X = Me)", "ωB97M-V": 266.0, "PBE0-D3(BJ)": 252.3, "r²SCAN-D4": 234.4, "ωB97M(2)": 266.8, "CCSD(T)": 260.7}, {"member": "InF2Cl (X = F)", "ωB97M-V": 433.4, "PBE0-D3(BJ)": 416.0, "r²SCAN-D4": 425.6, "ωB97M(2)": 432.6, "CCSD(T)": 431.1}, {"member": "InCl(NH2)2 (X = NH2, amido)", "ωB97M-V": 298.0, "PBE0-D3(BJ)": 281.7, "r²SCAN-D4": 269.6, "ωB97M(2)": 301.6, "CCSD(T)": 295.5}, {"member": "InCl(NMe2)2 (X = NMe2, dimethylamido)", "note": "In PBE0-D3(BJ), InCl(NMe2)2 keeps 1 stray imaginary mode, of up to 52i cm⁻¹, which pushing the atoms that way didn't remove.", "ωB97M-V": 220.4, "PBE0-D3(BJ)": 200.2, "r²SCAN-D4": 183.3, "ωB97M(2)": 233.6, "CCSD(T)": 223.2}, {"member": "InCl(OH)2 (X = OH, hydroxo)", "ωB97M-V": 344.5, "PBE0-D3(BJ)": 328.8, "r²SCAN-D4": 328.4, "ωB97M(2)": 349.9, "CCSD(T)": 346.8}, {"member": "InCl(OiPr)2 (X = OiPr, isopropoxo)", "ωB97M-V": 296.4, "PBE0-D3(BJ)": 274.3, "r²SCAN-D4": 269.9, "ωB97M(2)": 305.0, "CCSD(T)": 306.6}], "agreement": {"margin": 4.0, "all methods": {"on_each_member's_sign": {"agree": 7, "disagree": 0}, "on_each_pair's_order": {"agree": 18, "disagree": 3}}, "PBE0-D3(BJ) against ωB97M-V": {"on_each_member's_sign": {"agree": 7, "disagree": 0}, "on_each_pair's_order": {"agree": 19, "disagree": 0, "too_close_to_tell": 2}, "mean_difference": -17.4, "mean_absolute_difference_as_percent_of_the_mean_size": 5.7, "mean_absolute_difference_in_changes_between_members_as_percent_of_their_mean_size": 4.4}, "r²SCAN-D4 against ωB97M-V": {"on_each_member's_sign": {"agree": 7, "disagree": 0}, "on_each_pair's_order": {"agree": 18, "disagree": 1, "too_close_to_tell": 2}, "mean_difference": -23.4, "mean_absolute_difference_as_percent_of_the_mean_size": 7.6, "mean_absolute_difference_in_changes_between_members_as_percent_of_their_mean_size": 16.4}, "ωB97M(2) against ωB97M-V": {"on_each_member's_sign": {"agree": 7, "disagree": 0}, "on_each_pair's_order": {"agree": 19, "disagree": 0, "too_close_to_tell": 2}, "mean_difference": 4.04, "mean_absolute_difference_as_percent_of_the_mean_size": 1.6, "mean_absolute_difference_in_changes_between_members_as_percent_of_their_mean_size": 8.8}, "CCSD(T) against ωB97M-V": {"on_each_member's_sign": {"agree": 7, "disagree": 0}, "on_each_pair's_order": {"agree": 19, "disagree": 0, "too_close_to_tell": 2}, "mean_difference": 0.371, "mean_absolute_difference_as_percent_of_the_mean_size": 1.3, "mean_absolute_difference_in_changes_between_members_as_percent_of_their_mean_size": 7.8}}}, {"quantity": "the length of the bond that breaks, in Å", "methods_and_checks": ["Relaxed in PBE0-D3(BJ), in the DFT code. On 33 measured gas-phase bond lengths, PBE0-D3(BJ) is off by a mean of 0.009 Å (0.5%), and passes the marks that were set beforehand."], "members": [{"member": "InH2Cl (X = H)", "PBE0-D3(BJ)": 1.706}, {"member": "InMe2Cl (X = Me)", "PBE0-D3(BJ)": 2.135}, {"member": "InF2Cl (X = F)", "PBE0-D3(BJ)": 1.923}, {"member": "InCl(NH2)2 (X = NH2, amido)", "PBE0-D3(BJ)": 2.01}, {"member": "InCl(NMe2)2 (X = NMe2, dimethylamido)", "PBE0-D3(BJ)": 1.996}, {"member": "InCl(OH)2 (X = OH, hydroxo)", "PBE0-D3(BJ)": 1.962}, {"member": "InCl(OiPr)2 (X = OiPr, isopropoxo)", "PBE0-D3(BJ)": 1.976}]}]}